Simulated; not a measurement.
{"formula": "SrCa2V2O8", "space_group": "R-3", "property": "lattice thermal conductivity", "of": {"temperature_K": 300}, "method": {"name": "the phonons' Boltzmann equation with three-phonon, four-phonon and isotope scattering, and wave-like tunnelling between branches, on forces from r²SCAN", "program": "The DFT code, phono3py 4.13 and FourPhonon 1.3, with our own scripts for the force constants", "known_error": "In our test of r²SCAN near 300 K on 7 crystals with such strongly damped phonons, it was typically a factor of 1.4 from the measured value, and mostly too low."}, "notes": ["The crystal is taken as perfectly ordered, and any mixing of its elements on one kind of site, as in a solid solution, would usually lower the conductivity, and greatly if their masses differ widely.", "The conductivity is a mean over directions, for the perfect lattice as it is at 0 K, whether or not that survives to this temperature.", "The force constants were fitted to the forces in 108 randomly displaced supercells, with Born charges found by perturbation theory with r²SCAN.", "The strongest bonds set the cubic forces' share, which says little of a loosely held atom.", "The carriers' medians are weighted by the heat that each mode carries, and that of the free path needn't be the product of the other two. These medians follow whichever modes still carry the heat, so more scattering can raise them.", "Branches are counted from the lowest at each wavevector.", "The phonons' mesh has 729 wavevectors, and a listed mode's share of the heat is that of all its equivalent wavevectors together. The modes nearest Γ also stand for the longer waves that the mesh misses, so their shares, and those of the lowest frequencies, depend on the mesh. The four-phonon rates are sampled at random, so the lifetime and share of a mode that is scattered mostly that way can be far off.", "Tunnelling between branches is in the conductivity, and is left out of the shares of the heat and of the medians.", "An element's sites are numbered in the order in which the structure lists them.", "Wavevectors q are in the reciprocal axes of the conventional cell.", "The remaining notes are on the crystal's structure and ground state.", "In our tests on thirteen oxides of pentavalent V, the gap in r²SCAN was from 13% narrower than the measured one to 30% wider, and more often wider."], "caution": "Some of these results are doubtful; see the notes after them.", "structure": {"cell": {"a": 5.518, "c": 19.304}, "sites": [["Sr", "3a", 0, 0, 0], ["Ca", "6c", 0, 0, 0.1988], ["V", "6c", 0, 0, 0.4084], ["O", "6c", 0, 0, 0.3213], ["O", "18f", 0.0032, 0.427, 0.2296]], "relaxed_in": "r²SCAN", "starting_structure": "a calculated one, made by putting other elements into a structure from the Materials Project or the Crystallography Open Database and relaxing it with the learned potential PET-OMat"}, "values": {"conductivity_W_per_m_K": 1.8, "conductivity_by_axis_W_per_m_K": {"a": 1.6, "b": 1.6, "c": 2.1}, "isotopically_pure_conductivity_W_per_m_K": 1.8, "conductivity_in_100_nm_grains_W_per_m_K": 1.6, "conductivity_by_axis_within_one_100_nm_grain_W_per_m_K": {"a": 1.4, "b": 1.4, "c": 1.9}, "frequency_below_which_heat_is_carried_in_100_nm_grains_cm-1": {"50%": 95, "90%": 401}, "percent_of_heat_by_the_lowest_three_branches_in_100_nm_grains": 44, "lattice_thermal_diffusivity_mm2_per_s": 0.73, "isochoric_heat_capacity_MJ_per_m3_K": 2.42, "heat_carriers": {"median_free_path_nm": 2.4, "median_speed_km_per_s": 2.6, "median_lifetime_ps": 1.0, "percent_of_heat_capacity_that_carries_half_the_heat": 2.0}, "frequency_below_which_heat_is_carried_cm-1": {"50%": 78, "90%": 388}, "percent_of_heat_by_frequency_cm-1": {"0 to 100": 57, "100 to 200": 21, "200 to 300": 8, "300 to 400": 6, "400 to 500": 2, "500 to 600": 0, "600 to 700": 0, "700 to 800": 1, "800 to 900": 4, "over 900": 2}, "percent_of_heat_by_branch": {"1": 14, "2": 21, "3": 15, "4": 4, "5": 8, "6": 2, "7 to 39": 35}, "modes_that_carry_the_most_heat": [{"branch": 3, "at": "q = (1/9, 0, 0)", "equivalent_wavevectors": 6, "frequency_cm-1": 46, "speed_km_per_s": 5.6, "lifetime_ps": 6.4, "percent_of_heat": 6.7}, {"branch": 2, "at": "q = (1/9, 0, 0)", "equivalent_wavevectors": 6, "frequency_cm-1": 29, "speed_km_per_s": 3.8, "lifetime_ps": 11, "percent_of_heat": 5.4}, {"branch": 1, "at": "q = (1/9, 0, 0)", "equivalent_wavevectors": 6, "frequency_cm-1": 21, "speed_km_per_s": 2.7, "lifetime_ps": 14, "percent_of_heat": 3.5}, {"branch": 2, "at": "q = (0, 1/9, 1/3)", "equivalent_wavevectors": 6, "frequency_cm-1": 34, "speed_km_per_s": 3.4, "lifetime_ps": 10, "percent_of_heat": 3.2}, {"branch": 2, "at": "q = (1/9, 0, 1/3)", "equivalent_wavevectors": 6, "frequency_cm-1": 34, "speed_km_per_s": 3.6, "lifetime_ps": 7.8, "percent_of_heat": 2.6}, {"branch": 1, "at": "q = (1/9, 0, 1/3)", "equivalent_wavevectors": 6, "frequency_cm-1": 34, "speed_km_per_s": 3.3, "lifetime_ps": 6.9, "percent_of_heat": 2.0}, {"branch": 3, "at": "q = (1/9, 0, 1/3)", "equivalent_wavevectors": 6, "frequency_cm-1": 59, "speed_km_per_s": 5.6, "lifetime_ps": 2.3, "percent_of_heat": 2.0}, {"branch": 3, "at": "q = (0, 0, 1/3)", "equivalent_wavevectors": 2, "frequency_cm-1": 41, "speed_km_per_s": 7.0, "lifetime_ps": 4.9, "percent_of_heat": 1.9}], "heat_capacity_weighted_anharmonic_linewidth_percent_of_frequency": 6.2, "cubic_forces_at_classical_thermal_displacements_percent_of_harmonic": 15, "four_phonon_percent_of_heat_carrying_phonons_scattering": 28, "tunnelling_percent_of_conductivity": 32}, "ground_state": {"method": "r²SCAN", "program": "dft", "energy_above_hull_meV_per_atom": 0, "magnetic_order": "none"}, "notes_on_the_results": {"notes": ["The conductivity would be 38% higher without four-phonon scattering, and unchanged in the relaxation-time approximation.", "Our own correction for the longest sound waves, which phono3py's mesh samples poorly, gives 9% of the conductivity.", "The grains' walls are taken to scatter every phonon. The conductivity in grains includes 0.57 W/(m K) of tunnelling, which was calculated again with the walls' scattering added to the modes' widths. The values by axis within one grain include tunnelling.", "Tunnelling isn't calculated again for the mean values without four-phonon scattering and with one isotope of each element, but is held at 0.57 W/(m K).", "By the fitted force constants, the lowest optical mode at Γ is 65 cm⁻¹, moving the atoms mostly perpendicular to c, with 62% of its kinetic energy on Sr and 32% on O (27% on O1); and the lowest mode of the waves that double the cell, at q = (0, 1/2, 1), is 25 cm⁻¹, moving the atoms mostly perpendicular to c, with 58% of its kinetic energy on Sr and 26% on O (18% on O2). Under 40 cm⁻¹ the fit can be off by tens of cm⁻¹, and can hide a weak instability. A mode can be low because its atoms are heavy, so these shares needn't show which atom is held most loosely.", "At 300 K its phonons are strongly damped. Heat then also shifts their frequencies, which is left out, and can change the value by a third or more.", "A separate calculation of its harmonic spectrum, by frozen waves, found no imaginary mode at its own wavevectors."]}, "run_times": {"this_property": ["Drawing of randomly displaced supercells: 1 s on 4 vCPUs (Intel Xeon).", "r²SCAN single point, 58 runs: from 12 s (39 atoms, 2×2×2 k-mesh) to 35 s (65 atoms, 4 k-points) on 4 vCPUs (AMD EPYC), summing to 21 min.", "r²SCAN single point, 54 runs: from 8 s (52 atoms, 2×2×2 k-mesh) to 19 s (65 atoms, 6 k-points) on 16 vCPUs, summing to 11 min.", "r²SCAN DFPT permittivity and Born charges with their ground state (13 atoms, 4×4×4 k-mesh, further k-points of its own for the field's response): 9 s on 16 vCPUs (AMD EPYC).", "phono3py and FourPhonon, phonon Boltzmann transport with three-phonon scattering and randomly sampled four-phonon processes, after a fit of force constants to given forces (13 atoms, 729 three-phonon q-points): 5.0 min on 16 vCPUs (Intel Xeon).", "Together these used 5.6 vCPU-hours."]}}